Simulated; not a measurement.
{"formula": "TiAsSe", "space_group": "Immm", "property": "relaxed structure and formation energy", "method": {"name": "r²SCAN", "program": "dft", "known_error": "On compounds other than oxides and halides in our tests, it missed measured formation enthalpies by 0.06 eV per atom and volumes by 1.6% on average. Its competing phases and elements may have used any of our builds. Put on one zero, their energies agreed within 0.13 meV per atom in nine of ten, but about one magnetic run in fifty ended in another state."}, "notes": ["A learned potential took the relaxation's first steps, and DFT finished it. No distortion of lower symmetry was looked for, except any that an order of spins or orbitals brings, so the crystal may be unstable against one.", "The hull is built from a list of measured and predicted phases of these elements, in the same method. Most of those were relaxed by a learned potential and then loosely by DFT, which in a few left the potential's cell as it was.", "In our tests the cohesive energies of 22 transition metals missed by 0.4 eV per atom on average, and a compound carries its elements' errors in proportion.", "The states at the Fermi level are averaged over about 0.1 eV.", "Our list of phases has no other structure of this formula, so none was compared."], "structure": {"cell": {"a": 3.492, "b": 5.086, "c": 12.191}, "sites": [["Ti", "4i", 0, 0, 0.3703], ["As", "4g", 0, 0.2432, 0], ["Se", "4j", 0.5, 0, 0.2116]], "relaxed_in": "r²SCAN", "before_relaxation": {"source": "a calculated one from the Alexandria database", "space_group": "Immm", "cell": {"a": 3.491, "b": 5.121, "c": 12.238}, "sites": [["Ti", "4i", 0, 0, 0.3701], ["As", "4g", 0, 0.2455, 0], ["Se", "4j", 0.5, 0, 0.21]]}}, "values": {"formation_energy_eV_per_atom": -0.981, "energy_above_hull_meV_per_atom": 20, "cohesive_energy_eV_per_atom": 4.34, "band_gap_eV": 0.0, "states_at_fermi_level_per_eV_per_atom": 0.16, "unenhanced_sommerfeld_coefficient_mJ_per_K2_per_mol_of_atoms": 0.37, "density_g_per_cm3": 6.19, "volume_Å3_per_atom": 18.04, "magnetic_order": "none", "dimensions_of_bonding": 3, "is_polar": false, "nearest_neighbours_Å": {"As–As": 2.47, "Ti–Se": 2.61}, "neighbours": {"Ti": "4 Se (2 at 2.61 and 2 at 2.73 Å), 4 As at 2.69 Å and 1 Ti at 3.16 Å", "As": "2 As at 2.47 and 2.61 Å and 4 Ti at 2.69 Å", "Se": "4 Ti (2 at 2.61 and 2 at 2.73 Å)"}, "lowest_mixture_of_other_formulas": [{"formula": "TiSe2", "space_group": "P-3m1", "share_of_atoms": 0.5, "formation_energy_eV_per_atom": -1.297, "structure_is_from": "the Materials Project"}, {"formula": "TiAs", "space_group": "P6_3/mmc", "share_of_atoms": 0.333, "formation_energy_eV_per_atom": -1.06, "structure_is_from": "the Materials Project"}, {"formula": "As", "share_of_atoms": 0.167}], "energy_above_that_mixture_meV_per_atom": 20}, "notes_on_the_results": {"notes": ["Through its 4 As and 4 Se, Ti shares faces with 3 Ti, edges with 6 Ti, and corners with 2 Ti.", "The formation energy is relative to ω-Ti (lower in r²SCAN than its usual form), black As (not its usual form) and trigonal Se.", "The relaxed crystal is itself among the listed phases, one built by analogy.", "No lower state came from starting with parallel spins.", "It has no gap, as the valence and conduction bands overlap, by at least 0.35 eV."]}, "run_times": {"relaxation_and_ground_state": ["The learned potential PET-MAD, first guess at the structure, which DFT may not use (6 atoms): 8 s on 4 vCPUs (AMD EPYC).", "r²SCAN single point, 5 runs (6 atoms): from 8 s (96 k-points, spin-polarised) to 15 s (800 k-points) on 4 vCPUs (AMD EPYC), summing to 55 s.", "r²SCAN relaxation (6 atoms, 432 k-points, 6 steps): 9 s on 16 vCPUs (AMD EPYC).", "r²SCAN single point with band energies, 2 runs (6 atoms, 384 k-points): 8 s (bands at 306 k-points) and 13 s (bands at 1,204 k-points) on 16 vCPUs (AMD EPYC).", "r²SCAN single point with band energies, 2 runs (6 atoms, 384 k-points): 7 s (bands at 10 k-points) and 10 s (bands at 22 k-points) on 4 vCPUs (AMD EPYC).", "Together these used 13 vCPU-minutes."]}}